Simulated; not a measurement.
{"formula": "ZnSiAs2", "space_group": "I-42d", "property": "doping limits", "method": {"name": "r²SCAN supercells of the charged native defects, at one k-point, corrected for their size, and set against HSE06's band edges", "program": "VASP 6.6.1, with our DFT code for the band edges and the permittivity, and pydefect 0.10.1 for the correction", "known_error": "Where two crystals' limits differed by 0.75 eV or more, the one with the lower value had reached the higher measured carrier density in 26 of 26 p-type pairs, mostly against three oxides, and 36 of 47 n-type ones, and in wide gaps the limits can be too hopeful by 0.7 eV or more."}, "notes": ["The limits are from vacancies of Zn, Si and As; interstitial Zn, Si and As; the antisites As on Zn, As on Si, Zn on As, Si on Zn, Zn on Si and Si on As. Net charges are in brackets, with any spin. With its electrons paired, each is taken at its usual charges, or, if it has none, at growing charges of both signs, up to one that is too great for it, and beyond 4 only as far as its ions' full charges lead. Unpaired electrons are tried where one of those states has a level for them. A listed state needn't be the defect's stable one anywhere in the gap, and at a high charge may include carriers that the host traps beside it. The supercell has 48 atoms, and its images lie 10.4 Å apart. There, at one mean-value k-point, away from Γ, VASP relaxed 65 defect structures with PBEsol, and then, with r²SCAN, each defect's best at each charge that it held. A relaxation stops, often at its first step in the second functional, once it is predicted to gain under 4 meV more in the first or 8 meV in the second, and that gain is counted. One that runs out of steps may have up to 50 meV left. The size correction (after Kumagai and Oba) uses a static permittivity of 12.6.", "A limit is the Fermi level at which the first of these native defects costs nothing, and says nothing of whether a dopant dissolves or is shallow.", "The remaining notes are on the crystal's structure and ground state.", "The gap in r²SCAN is typically 20 to 30% too narrow, by our tests."], "values": {"host_band_gap_eV": 1.77, "p_type_limit_above_valence_band_eV": -0.37, "n_type_limit_below_conduction_band_eV": 0.43, "growth_for_these_limits": "the best for each doping"}, "structure": {"cell": {"a": 5.606, "c": 10.926}, "sites": [["Zn", "4a", 0, 0, 0], ["Si", "4b", 0, 0, 0.5], ["As", "8d", 0.2628, 0.25, 0.125]], "relaxed_in": "r²SCAN", "starting_structure": "a calculated one from the Materials Project"}, "ground_state": {"method": "r²SCAN", "program": "our DFT code", "energy_above_hull_meV_per_atom": 0, "magnetic_order": "none"}, "notes_on_the_results": {"notes": ["Aligned by the mean electrostatic potential, HSE06's valence-band top lies 0.22 eV below r²SCAN's, and its conduction-band bottom 0.12 eV above r²SCAN's, whose gap is 1.43 eV with the supercell's settings. The chemical potentials are bounded by the crystal's competing phases, calculated in our DFT code with r²SCAN at 0 K. Any lower form of its own formula is ignored.", "p-type limit: −0.37 eV, counted from the valence-band top into the gap, and so inside the band. Only with the Fermi level there would As on Si (+) and Si on Zn (2+) cost nothing. This is in the growth that favours p-type doping most, with chemical potentials, counted from the elements at 0 K, of −0.20 eV for Zn, −0.41 eV for Si and −0.25 eV for As, in equilibrium with solid Zn₃As₂ from the Materials Project.", "In that growth, with the Fermi level at the valence-band top, the formation energies, in the order in which the donors would pin it, are 0.37 eV for As on Si (+), 0.74 eV for Si on Zn (2+), 1.26 eV for interstitial Zn (2+), 1.99 eV for As on Zn (3+), 1.73 eV for As on Zn (2+, spin 1/2), 2.83 eV for Zn on As (3+), 2.12 eV for Zn on As (2+, spin 1/2), 3.42 eV for interstitial As (3+), 4.74 eV for interstitial Si (4+), 3.96 eV for interstitial Si (3+, spin 1/2), 2.97 eV for interstitial Si (2+), 3.13 eV for interstitial As (2+, spin 1/2), 1.67 eV for Zn on As (+), 1.74 eV for Si on Zn (+, spin 1/2), 1.91 eV for As on Zn (+), 2.11 eV for interstitial Zn (+, spin 1/2), 2.30 eV for the As vacancy (+), 2.97 eV for interstitial As (+) and 3.88 eV for interstitial Si (+, spin 1/2). Where a defect costs more at a greater charge, by these energies it never takes that charge with the Fermi level in the gap. As on Si (+) has 4 As at 2.46 Å, where Si had 4 As at 2.37 Å.", "n-type limit: 0.43 eV, counted from the conduction-band bottom into the gap. With the Fermi level there, the Zn vacancy (2−) and Zn on Si (2−) cost nothing. This is in the growth that favours n-type doping most, with chemical potentials, counted from the elements at 0 K, of −0.78 eV for Zn, −0.16 eV for Si and −0.09 eV for As, in equilibrium with solid SiAs (structure by analogy). The limit depends on how stable solid SiAs really is, for which only a predicted structure was used.", "In that growth, with the Fermi level at the conduction-band bottom, the formation energies, in the order in which the acceptors would pin it, are −0.86 eV for the Zn vacancy (2−), −0.86 eV for Zn on Si (2−), 0.27 eV for the Si vacancy (4−), 0.44 eV for the Si vacancy (3−, spin 1/2), 0.26 eV for Si on As (−), 1.30 eV for the As vacancy (3−), 0.46 eV for Zn on Si (−, spin 1/2), 0.58 eV for the Zn vacancy (−, spin 1/2), 1.36 eV for the As vacancy (2−, spin 1/2), 2.59 eV for Zn on As (3−), 2.23 eV for Zn on As (2−, spin 1/2), 3.75 eV for interstitial As (3−), 3.57 eV for interstitial As (2−, spin 1/2), 1.82 eV for the As vacancy (−), 2.33 eV for Zn on As (−) and 2.86 eV for interstitial As (−). Where a defect costs more at a greater charge, by these energies it never takes that charge with the Fermi level in the gap. Around the Zn vacancy (2−), its 4 nearest As (at first 2.45 Å away) move about 0.2 Å inwards.", "The As vacancy (3+), the As vacancy (2+), Zn on As (5+) and Zn on As (4+) are left out, since each doesn't hold that charge here, and takes electrons from the valence band or from distant atoms. Whether a defect holds a charge was tested only in PBEsol or r²SCAN, so a state that is left out might be held with the Fermi level between r²SCAN's band edge and HSE06's. The p-type limit lies beyond r²SCAN's own band edge, so such a state could pin the Fermi level sooner. A hole or an electron in a wide orbital that is made of a band's own states is taken to move with that band's edge from r²SCAN to HSE06. The formation energies above include that change, which is 0.44 eV for interstitial Si (4+), 0.22 eV for interstitial Si (3+, spin 1/2), 0.44 eV for Zn on As (3+), 0.22 eV for Zn on As (2+, spin 1/2), 0.22 eV for the Zn vacancy (−, spin 1/2), 0.12 eV for interstitial As (2−, spin 1/2) and 0.22 eV for Zn on Si (−, spin 1/2)."]}, "run_times": {"this_property": ["Our DFT code, r²SCAN single point (8 atoms, 75 k-points): 4 s on 4 vCPUs (AMD EPYC).", "Our DFT code, HSE06 single point with band energies (8 atoms, 5×5×5 k-mesh, bands at 3 k-points): 44 s on 16 vCPUs (AMD EPYC).", "Our DFT code, r²SCAN single point with band energies (8 atoms, 5×5×5 k-mesh, bands at 4 k-points): 4 s on 4 vCPUs (AMD EPYC).", "Our DFT code, r²SCAN DFPT Γ-point phonons, permittivity and Born charges with their ground state (8 atoms, 147 k-points, 9×9×9 k-mesh for the density and further k-points of its own for the field's response): 49 s on 16 vCPUs (AMD EPYC).", "pydefect, finite-size charge corrections, 100 runs: 1 to 3 s each on 4 vCPUs (AMD EPYC), summing to 3.3 min.", "Its runs, timed or not, include those on the perfect crystal, and any on an element, but not those behind its hull of competing phases."]}}